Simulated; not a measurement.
{"formula": "Ca5Co2Sc2O12", "space_group": "C2", "property": "band gap and magnetic moments under pressure", "method": {"name": "r²SCAN+U (U = 2.3 eV on Co), from cells of slightly less and more volume with the shape and atoms relaxed, at 0 K", "program": "dft", "known_error": "In our tests of r²SCAN on nine mostly stiff crystals without moments, the gap's dE/d ln V was on average 1.0 eV from the measured one and its dE/dP 7 meV per GPa, though a soft crystal's error per GPa can be many times that, and those tests say nothing of a magnet's slopes."}, "notes": ["The remaining notes are on the crystal's structure and ground state.", "In our tests on oxides, the gap in r²SCAN with a U missed measured ones by 0.5 eV on average, and was about as often too wide as too narrow.", "r²SCAN+U can choose the wrong magnetic order, or give one to a crystal that really has none."], "caution": "Some of these results are doubtful; see the notes after them.", "structure": {"cell": {"a": 8.918, "b": 9.093, "c": 6.33, "beta": 94.89}, "sites": [["Ca", "2a", 0, 0, 0], ["Ca", "4c", 0.1827, 0.5441, 0.6266], ["Ca", "4c", 0.1896, 0.6835, 0.1394], ["Co", "4c", 0.25, 0.8627, 0.7543], ["Sc", "2a", 0, 0.362, 0], ["Sc", "2b", 0, 0.874, 0.5], ["O", "4c", 0.0646, 0.7667, 0.7968], ["O", "4c", 0.0712, 0.4726, 0.2812], ["O", "4c", 0.1334, 0.0262, 0.6765], ["O", "4c", 0.1393, 0.197, 0.1443], ["O", "4c", 0.2144, 0.8008, 0.4672], ["O", "4c", 0.2251, 0.428, 0.9559]], "relaxed_in": "r²SCAN+U (U = 2.3 eV on Co)", "starting_structure": "a calculated one from the Materials Project"}, "values": {"gap_slope_with_pressure_meV_per_GPa": null, "gap_slope_with_log_volume_eV": null, "least_direct_gap_slope_with_log_volume_eV": null, "log_moment_slope_with_log_volume": 0.9, "hydrostatic_bulk_modulus_GPa": 113}, "ground_state": {"method": "r²SCAN+U", "program": "dft", "energy_above_hull_meV_per_atom": 71, "band_gap_eV": 1.86, "magnetic_order": "antiferromagnetic", "kind_of_order_is_decided_in_this_method": false}, "notes_on_the_results": {"notes": ["With 2% less and more volume (steps of 0.02 in ln V), and the shape and atoms relaxed, in the same magnetic order, the pressure changes by +2.36 and −2.15 GPa, which is a bulk modulus of 113 GPa. Each 1% of volume changes a by 0.41%, b by 0.34% and c by 0.27%, and the angles too.", "The r²SCAN+U gap changes by −33 meV when squeezed and by +25 meV when stretched. Those make no single slope. The squeezed side alone gives a dE/d ln V of 1.64 eV and the stretched side 1.24, and neither counts as a result.", "The least direct gap changes by −33 meV when squeezed and by +25 meV when stretched. Those make no single slope. The squeezed side alone gives a dE/d ln V of 1.64 eV and the stretched side 1.24, and neither counts as a result.", "The integral of the spin density's size, which is 0.14 μB per atom, changes by −1.75% when squeezed and by +1.84% when stretched, so d ln m/d ln V is 0.90.", "The remaining notes are on the crystal's structure and ground state.", "The magnetic order is undecided, since the lowest states are too close to rank with confidence.", "The gap depends on the order: in r²SCAN+U and on the same k-points, another state, with a net moment of 2.0 μB per formula unit, has a gap that is 0.09 eV narrower."]}, "run_times": {"this_property": ["r²SCAN+U relaxation in a fixed cell, 7 runs (21 atoms, 150 k-points, spin-polarised): from 94 s (2 steps) to 3.1 min (5 steps) on 16 vCPUs (AMD EPYC), summing to 15 min.", "r²SCAN+U single point with band energies, 3 runs (21 atoms, 150 k-points, bands at 68 k-points, spin-polarised): 60 to 68 s each on 16 vCPUs (AMD EPYC), summing to 3.2 min.", "Together these used 4.9 vCPU-hours."]}}